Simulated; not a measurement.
{"formula": "Li4Ir2GaSi", "space_group": "P-4m2", "property": "electric field gradients and quadrupole couplings", "method": {"name": "r²SCAN", "program": "dft", "known_error": "These runs use's own PAW data, which differ from the ground state's."}, "notes": ["The gradients are for atoms at rest. Vzz is the tensor's principal value of largest size. A coupling is the size of eQVzz/h, for the isotope's tabulated quadrupole moment Q (Stone, IAEA, INDC(NDS)-0833, 2021). A site's number counts its element's sites in the structure's order.", "Spin–orbit coupling is left out, which can move the gradients at and beside Ir. In our tests it moved some heavy elements' by next to nothing, and Bi's in Bi₂Se₃ by over half."], "caution": "Some of these results are doubtful; see the notes after them.", "values": {"sites": {"Li1": {"Vzz_1e21_V_per_m2": -0.01}, "Li2": {"Vzz_1e21_V_per_m2": 0.01}, "Li3": {"Vzz_1e21_V_per_m2": 0.0}, "Ir": {"Vzz_1e21_V_per_m2": 3.97, "asymmetry": 0.96, "Vzz_axis": "at right angles to c", "isotope": "191Ir", "quadrupole_coupling_size_MHz": 78.2, "highest_NQR_line_MHz": 44.8}, "Ga": {"Vzz_1e21_V_per_m2": null}, "Si": {"Vzz_1e21_V_per_m2": null}}}, "structure": {"cell": {"a": 4.137, "c": 5.888}, "sites": [["Li", "1a", 0, 0, 0], ["Li", "1c", 0.5, 0.5, 0.5], ["Li", "2g", 0, 0.5, 0.2508], ["Ir", "2g", 0, 0.5, 0.7309], ["Ga", "1b", 0.5, 0.5, 0], ["Si", "1d", 0, 0, 0.5]], "relaxed_in": "r²SCAN", "starting_structure": "a calculated one from the Open Quantum Materials Database"}, "ground_state": {"method": "r²SCAN", "program": "dft", "energy_above_hull_meV_per_atom": 26, "magnetic_order": "none"}, "notes_on_the_results": {"notes": ["In 10²¹ V/m², Vzz comes out as −0.26 (asymmetry 0.00) at Ga and +0.16 (asymmetry 0.00) at Si. That isn't given as a value, since it changes much with the k-points.", "At Ir, a coarser mesh of k-points changes the gradient by 9%.", "By Löwdin's projections in the DFT code, Ir's d orbitals hold 8.38 electrons, and dxy + dx²−y² − (dxz + dyz)/2 − dz² is −0.07, with z along the axis of Vzz. These counts move charge from anions to cations, so they compare only between sites with like neighbours, and to about 0.03 electron. A positive imbalance makes Vzz more positive, but uneven p orbitals, which aren't counted, often outweigh it.", "At Li3, Vzz is under 0.005 in size, and is counted as zero.", "The gradient at Ir is less sure than the known error says.", "At Li1 and Li2, a coarser mesh of k-points may change the gradient by up to a quarter, or by 0.04 × 10²¹ V/m² where it is small.", "At Li1 the asymmetry comes out as 0.00, and 7Li's coupling and highest NQR line as 0.0076 and 0.0038 MHz. Only Vzz is given as a value, and it shows only that the gradient is near zero, since in a metal so small a one may be mostly the k-mesh's noise.", "At Li2 the asymmetry comes out as 0.00, and 7Li's coupling and highest NQR line as 0.011 and 0.005 MHz. Only Vzz is given as a value, and it shows only that the gradient is near zero, since in a metal so small a one may be mostly the k-mesh's noise.", "Where the asymmetry is near 1, Vzz's sign and axis say little."]}, "run_times": {"this_property": ["r²SCAN single point with electric field gradients (8 atoms, 3,920 k-points): 65 s on 4 vCPUs (Intel Xeon).", "r²SCAN single point with electric field gradients on a coarser k-mesh as a check (8 atoms, 1,792 k-points): 19 s on 4 vCPUs (Intel Xeon).", "r²SCAN single point (8 atoms, 864 k-points): 26 s on 4 vCPUs (Intel Xeon).", "Together these used 7.3 vCPU-minutes."]}}